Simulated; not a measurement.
{"step": "Ti(N(CH3)2)2Cl2* + Si* → Ti(N(CH3)2)2Cl* + SiCl*", "covered_by": "Si*, 16 in the cell, or 8.8 a nm²", "face": "C54-TiSi₂(111)", "about": "Part of a network of reactions for the thermal atomic layer deposition of TiSi2 on itself. The slab was cut from the crystal at rev-vdW-DF2's lattice (a = 4.805, b = 8.267, c = 8.541 Å), and is 6.9 Å thick, with its lowest 42% of atoms held and Si outermost. In rev-vdW-DF2 it had the lowest surface energy of 26 endings of 9 low-index faces that aren't polar, each in its smallest cell, at chemical potentials midway between those of the film's equilibria with its two neighbouring solids. In rev-vdW-DF2's tests of this slab with Cl, CO and an adatom, a finer k-mesh than the energies' moved an energy of adsorption by up to 0.01 eV (1.1%), a wider cell (where the site was the same) by 0.006 eV (0.5%), and more held layers by 0.04 eV (3.5%), where the percentages are of those energies' mean size. The film is taken to be this form of the crystal, though it may grow in another, or be amorphous.", "method": "Plane-wave PAW DFT in our DFT code. rev-vdW-DF2 made the structures and vibrations, from starts that learned potentials proposed, and r²SCAN+rVV10, optB88-vdW and RPBE are single points on those structures. optB88-vdW is close kin to rev-vdW-DF2, so their agreement shows little. RPBE has no dispersion, so it binds large fragments too weakly, to the slab and to each other. A star marks what is adsorbed. Energies are electronic, with no zero-point energy unless they say so. PET-MAD ran with D3 dispersion. The slab is Ti32Si64, with its lowest 40 atoms held, in a cell of 1.82 nm² by 27.5 Å, with a dipole correction. Its k-mesh is 2×2 shifted for structures and 2×2 shifted for energies, which are extrapolated from a Gaussian smearing of 0.2 eV. Each energy had a search for lower electronic states. rev-vdW-DF2's also tested for a magnet, and the other methods have spin only where it found one. In a bond or a structure the slab's atoms are marked (s) and the layer's (l), and z is from the slab's highest atom under the layer alone. Atoms count as bonded within 1.22 times the sum of their covalent radii plus 0.1 Å, and hollows of different stacking aren't told apart. Wavenumbers are with the slab held still, so by the reduced mass the stretch of a bond to one of its atoms is too low, by up to about half where that atom is much the lighter. The layer is held still too, so the stretch of a heavy atom's bond to one of its light atoms can be several times too low. The layer serves as the surface. Its atoms stay near their places in the lowest arrangement found in which all touch the slab, and none of the slab's moves by over about 1.8 Å. Each energy is taken against that layer alone. Whatever the equation names is added to the whole layer. Whether such a layer would form, or last at a process's temperature, isn't tested here. Each reactant and product is at its lowest found, in a cell of its own with the whole layer. But Ti(N(CH3)2)2Cl2* was sought by landing the free molecule, so a lower form may lie behind a barrier. A path may pass through such a form, and the values still count from the given one.", "the_layer_alone_in_rev-vdW-DF2": {"copies_by_their_bonds": {"Si to 2 Si and 1 Ti": 7, "Si to 4 Si and 2 Ti": 5, "Si to 2 Si and 2 Ti": 2, "Si to 3 Si and 2 Ti": 1, "Si to 1 Si and 1 Ti": 1}, "contacts_of_bonding_length_between_copies": {"Si–Si": 14}, "it_rebuilds_the_face": "It moves atoms of the slab by up to about 1.2 Å."}, "search": "The learned potential PET-MAD began 18 scans and 40 guesses with the bonds half made, and refined the lowest. DFT tried 2 of its lowest paths, and a lower one may exist. Moves between sites are taken to be faster than the step.", "known_errors": ["Against 15 barriers of small molecules on Ru, Rh, Ir and NiAl, derived from measurements (three are those of functionals that match molecular beams, one of them RPBE), the mean absolute error was 0.41 eV (46% of the mean size) in rev-vdW-DF2, 0.50 (55%) in r²SCAN+rVV10, 0.35 (39%) in optB88-vdW and 0.16 (18%) in RPBE. On average rev-vdW-DF2 put the 7 from the gas 0.56 eV (77%) too low, the 5 splittings on the surface 0.29 eV (31%) too low and the 3 recombinations 0.28 eV (22%) too high. In rev-vdW-DF2, 29 differences between them of over 0.2 eV (0.87 on average) were 58% off, and 86% had the right sign. So rev-vdW-DF2 missed our pass mark (0.2 eV and 25%, with differences under 50% off and 85% right in sign). RPBE met it. Trends between faces are barely tested. No measured case had a halogen, a precursor or a large ligand, or was on Mo or a silicide.", "In all 26 whole reactions that were checked against tabulated enthalpies (of metal halides, carbonyls and RuO₄), all four methods put the way from the gaseous precursor to the film too far uphill, by a mean 1.6 to 1.9 eV a molecule (47% to 57% of the mean size). Their spread doesn't show this error, and how it's shared among the steps is unknown.", "That check is of clean faces. Among spectators only two values were checked, water's binding among O on Ru and CO's barrier to burning among O on Rh (with 0.44 of a layer, against the measured 0.5), and the mean absolute error was 0.18 eV (20% of the mean size) in rev-vdW-DF2, 0.33 (37%) in r²SCAN+rVV10, 0.18 (21%) in optB88-vdW and 0.27 (30%) in RPBE. These are too few for a pass.", "A lower arrangement may exist. A fragment that is no step's reactant has seldom had such a start.", "Of 161 random states and tops on covered faces, a search twice as long from another seed found one lower by over 0.1 eV for 29 (18%), by 1.12 eV at most, and only a higher one for 25. It found one for 1 of the 2 that had none.", "In 14 random cases with no spin in the narrower cells, VASP's r²SCAN+rVV10 gave the saddles' heights over their two ends within 0.008 eV of this program's on average (1.0% of their mean size), and 0.04 eV at worst."], "outcome": "The top is a saddle that was converged on DFT's forces, with a negative curvature along its mode. DFT relaxations from its two sides gave the structures before and after it. Those could stop at 0.05 eV/Å, so either may be a shelf and no true minimum.", "top_above_the_reactants_eV": {"covered": {"rev-vdW-DF2": 0.19, "r²SCAN+rVV10": 0.15, "optB88-vdW": 0.29, "RPBE": 0.69, "range": "0.54 eV, 164% of their mean size (0.14 eV without RPBE)"}, "clean": {"rev-vdW-DF2": 0.77, "r²SCAN+rVV10": 0.8, "optB88-vdW": 0.82, "RPBE": 0.65}}, "rise_of_the_top_from_the_clean_face_eV": {"optB88-vdW": 0.16, "RPBE": 0.13, "signs": "agree"}, "rates": {"about": "By transition-state theory, at kT/h over the highest in free energy of the top and the two sides, with no tunnelling, diffusion or count of equivalent paths. Where two fragments meet, a constant is per site, and is to be multiplied by both coverages. The adsorbate's atoms vibrate harmonically on a rigid slab, with imaginary modes and those under 50 cm⁻¹ raised to that, which understates the entropy of what is loosely bound. They leave out the layer's own vibrations and the entropy of its arrangements. The products apart have no energy here, so no rise to them is counted.", "°C": [200, 300, 400], "forward": {"rev-vdW-DF2_zero_point_change_to_the_top_eV": 0.05, "rev-vdW-DF2_prefactor_over_the_top_at_300_°C_per_s": "1.0e+11", "log10_rate_constant_per_s": {"rev-vdW-DF2": [8.5, 8.9, 9.2], "r²SCAN+rVV10": [9.0, 9.3, 9.5], "optB88-vdW": [7.4, 8.0, 8.4], "RPBE": [3.2, 4.5, 5.5], "range": [5.8, 4.8, 4.0], "range_without_RPBE": [1.6, 1.3, 1.1]}}}, "in_rev-vdW-DF2": {"apart": {"Ti(N(CH3)2)2Cl2*": "no bond to the slab", "Si*": "Si to 4 Si and 1 Ti"}, "along_the_path": {"before": {"eV_against_the_top_on_the_structures_mesh": -0.26, "parting_Ti1–Cl21_Å": 2.32, "forming_Cl21–Si22_Å": 3.18, "bonded": "Ti to 1 Si; N to 1 Si; Si to 5 Si and 1 Ti"}, "top": {"eV_against_the_top_on_the_structures_mesh": 0.0, "parting_Ti1–Cl21_Å": 2.92, "forming_Cl21–Si22_Å": 2.26, "bonded": "Ti to 2 Si; N to 1 Si; Si to 3 Si and 1 Ti"}, "after": {"eV_against_the_top_on_the_structures_mesh": -0.03, "parting_Ti1–Cl21_Å": 3.38, "forming_Cl21–Si22_Å": 2.2, "bonded": "Ti to 2 Si; N to 1 Si; Si to 3 Si and 1 Ti"}}, "at_the_top": {"bonds_to_the_slab_Å": {"Ti1–Si(l)": [2.83, 3.02], "N6–Si(l)": [1.85], "Si22–Si(l)": [2.48], "Si22–Ti(s)": [2.57], "Si22–Si(s)": [2.59, 2.7]}, "own_bonds_Å": {"Ti1–N6": 2.19, "C2–N6": 1.49, "N6–C7": 1.48, "Ti1–N15": 1.89, "C11–N15": 1.45, "N15–C16": 1.46, "Ti1–Cl20": 2.26, "Ti1–Cl21": 2.92, "Ti1–Si22": 2.53, "Cl21–Si22": 2.26}, "bader_charge_e": -0.43, "bader_charges_e": {"Ti1": 1.71, "C2": 0.27, "N6": -1.39, "C7": 0.29, "C11": 0.34, "N15": -1.08, "C16": 0.31, "Cl20": -0.6, "Cl21": -0.68, "Si22": 0.18}, "work_function_eV": {"the_layer_alone": 4.85, "with_it": 4.27}, "wavenumbers_cm-1": "29i 38 40 57 65 69 89 103 107 131 135 149 163 191 207 216 222 239 255 267 279 294 302 323 342 375 409 467 498 572 871 929 1000 1033 1047 1071 1091 1098 1125 1134 1202 1233 1382 1384 1406 1409 1410 1420 1425 1429 1432 1440 1446 1451 2873 2889 2906 2918 2921 2935 2982 2992 3005 3022 3022 3024", "structure_Å": "Ti1 0.00 0.00 3.05; C2 -2.96 0.72 3.27; H3 -4.03 0.53 3.06; H4 -2.67 1.66 2.79; H5 -2.82 0.81 4.36; N6 -2.13 -0.41 2.76; C7 -2.63 -1.68 3.33; H8 -2.52 -1.66 4.42; H9 -3.70 -1.82 3.07; H10 -2.07 -2.53 2.92; C11 0.48 -2.84 4.03; H12 -0.14 -3.40 4.77; H13 1.53 -3.17 4.15; H14 0.15 -3.12 3.02; N15 0.36 -1.41 4.25; C16 0.80 -1.02 5.58; H17 0.69 0.06 5.74; H18 0.20 -1.54 6.35; H19 1.86 -1.29 5.73; Cl20 0.00 2.08 3.93; Cl21 2.89 0.36 3.00; Si22 1.72 -0.51 1.27; Si(l) -2.07 -0.47 0.91; Si(l) -0.04 1.01 0.41; Ti(s) 1.60 -0.23 -1.28; Si(s) -0.24 -1.70 0.07; Si(s) 3.92 0.15 -0.16"}}, "notes": ["The equation's Si* is a further atom on the whole layer, which is often bound more weakly than the layer's own, and its coverage isn't the layer's. Handing the same piece to the layer's own atoms is another step, the plain splitting.", "Ti(N(CH3)2)2Cl2* is bound differently on the clean face (Ti to 2 Si and 1 Ti; N to 1 Si (×2)), so the two faces' values are of unlike states.", "Ti(N(CH3)2)2Cl2* is taken as it lands from the gas, with no full bond from its Ti to the slab. A form with one may be much lower, and may be the one in which it lands on another face.", "Some of the clean face's values are from a cell of another width.", "The two faces' tops are bound in unlike ways, so their difference includes a change of path."], "notes_on_the_results": {"doubts": ["Si* on the clean face moves an atom of the slab by 0.77 Å, so it doesn't simply lie on the face as that was cut."]}, "run_times": ["a search for a fragment's layers with the learned potential PET-MAD (136 atoms): 6,369 s on 16 vCPUs (AMD EPYC).", "anneals by molecular dynamics, and relaxations with a learned potential, and not DFT (112 atoms): 98 s on one shared H100.", "relaxations with a learned potential, and not DFT (112 atoms): 3 s on one shared H100.", "rev-vdW-DF2 relaxation of a slab in our DFT code, 4 runs (112 atoms): 106 to 187 s each on 16 vCPUs (AMD EPYC).", "rev-vdW-DF2 single point on a slab in our DFT code, with a search for lower electronic states, 4 runs (112 to 134 atoms): 40 to 259 s each on 16 vCPUs (AMD EPYC).", "a search for a fragment's poses with the learned potential PET-MAD (133 atoms): 1,876 s on 16 vCPUs (AMD EPYC).", "a search for a step's saddles with the learned potential PET-MAD (134 atoms): 1,850 s on 16 vCPUs (AMD EPYC).", "rev-vdW-DF2 search for a saddle and its ends in our DFT code, with the learned potential PET-MAD choosing the steps (134 atoms): 1,594 s on 16 vCPUs (AMD EPYC).", "r²SCAN+rVV10 single point on a slab in our DFT code, with a search for lower electronic states, 2 runs (112 to 134 atoms): 175 to 270 s each on 16 vCPUs (AMD EPYC, Intel Xeon).", "optB88-vdW single point on a slab in our DFT code, with a search for lower electronic states, 2 runs (112 to 134 atoms): 55 to 92 s each on 16 vCPUs (AMD EPYC, Intel Xeon).", "RPBE single point on a slab in our DFT code, with a search for lower electronic states, 2 runs (112 to 134 atoms): 33 to 42 s each on 16 vCPUs (AMD EPYC).", "rev-vdW-DF2 force constants of an adsorbate by finite differences in our DFT code, 4 runs (134 atoms): 773 to 1,267 s each on 16 vCPUs (AMD EPYC)."]}